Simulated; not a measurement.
{"formula": "Rb6GaAs3", "space_group": "P2_1/m", "property": "electric field gradients and quadrupole couplings", "method": {"name": "r²SCAN+rVV10", "program": "dft", "known_error": "In our tests on 74 crystals, 83 quadrupole couplings of various elements lay typically 10% from the measured ones, and within 25% four times in five, though small ones can be far off."}, "notes": ["The gradients are for atoms at rest. Vzz is the tensor's principal value of largest size. A coupling is the size of eQVzz/h, for the isotope's tabulated quadrupole moment Q (Stone, IAEA, INDC(NDS)-0833, 2021). A site's number counts its element's sites in the structure's order."], "caution": "Some of these results are doubtful; see the notes after them.", "values": {"sites": {"Rb1": {"Vzz_1e21_V_per_m2": 2.23, "asymmetry": 0.31, "isotope": "87Rb", "quadrupole_coupling_size_MHz": 7.2, "highest_NQR_line_MHz": 3.66}, "Rb2": {"Vzz_1e21_V_per_m2": -0.31, "asymmetry": 0.92, "isotope": "87Rb", "quadrupole_coupling_size_MHz": 1.01, "highest_NQR_line_MHz": 0.572}, "Rb3": {"Vzz_1e21_V_per_m2": 1.96, "asymmetry": 0.09, "isotope": "87Rb", "quadrupole_coupling_size_MHz": 6.34, "highest_NQR_line_MHz": 3.17}, "Rb4": {"Vzz_1e21_V_per_m2": 6.33, "asymmetry": 0.76, "isotope": "87Rb", "quadrupole_coupling_size_MHz": 20.4, "highest_NQR_line_MHz": 11.1}, "Rb5": {"Vzz_1e21_V_per_m2": -3.49, "asymmetry": 0.2, "isotope": "87Rb", "quadrupole_coupling_size_MHz": 11.3, "highest_NQR_line_MHz": 5.67}, "Rb6": {"Vzz_1e21_V_per_m2": 6.45, "asymmetry": 0.16, "isotope": "87Rb", "quadrupole_coupling_size_MHz": 20.8, "highest_NQR_line_MHz": 10.5}, "Ga": {"Vzz_1e21_V_per_m2": 13.9, "asymmetry": 0.19, "isotope": "69Ga", "quadrupole_coupling_size_MHz": 57.5, "highest_NQR_line_MHz": 28.9}, "As1": {"Vzz_1e21_V_per_m2": -12.4, "asymmetry": 0.87, "Vzz_axis": "along c", "isotope": "75As", "quadrupole_coupling_size_MHz": 93.0, "highest_NQR_line_MHz": 52.0}, "As2": {"Vzz_1e21_V_per_m2": 11.1, "asymmetry": 0.65, "Vzz_axis": "towards a neighbouring Ga", "isotope": "75As", "quadrupole_coupling_size_MHz": 83.8, "highest_NQR_line_MHz": 44.7}, "As3": {"Vzz_1e21_V_per_m2": 13.3, "asymmetry": 0.89, "Vzz_axis": "towards a neighbouring Ga", "isotope": "75As", "quadrupole_coupling_size_MHz": 100, "highest_NQR_line_MHz": 56.3}}}, "structure": {"cell": {"a": 9.973, "b": 5.916, "c": 11.64, "beta": 100.95}, "sites": [["Rb", "2e", 0.0407, 0.25, 0.0759], ["Rb", "2e", 0.0547, 0.25, 0.4544], ["Rb", "2e", 0.3658, 0.25, 0.9793], ["Rb", "2e", 0.3808, 0.25, 0.3262], ["Rb", "2e", 0.4074, 0.25, 0.6321], ["Rb", "2e", 0.7527, 0.25, 0.2214], ["Ga", "2e", 0.8241, 0.25, 0.7201], ["As", "2e", 0.0693, 0.25, 0.7703], ["As", "2e", 0.6837, 0.25, 0.8747], ["As", "2e", 0.7132, 0.25, 0.516]], "relaxed_in": "r²SCAN+rVV10", "starting_structure": "a guess, made by putting other elements into another crystal's structure, and relaxing or resizing it with learned potentials"}, "ground_state": {"method": "r²SCAN+rVV10", "program": "dft", "energy_above_hull_meV_per_atom": 0, "magnetic_order": "none"}, "notes_on_the_results": {"notes": ["By Löwdin's projections, As1's p orbital along the axis of Vzz holds 1.68 electrons, and the two across it 1.40 each on average; As2's p orbital along the axis of Vzz holds 1.28 electrons, and the two across it 1.60 each on average; As3's p orbital along the axis of Vzz holds 1.28 electrons, and the two across it 1.63 each on average. These counts move charge from anions to cations, so they compare only between sites with like neighbours, and to about 0.03 electron. In our tests such counts followed large changes of a gradient, but not always those of about 10%.", "Where the asymmetry is near 1, Vzz's sign and axis say little.", "The remaining notes are on the crystal's structure and ground state.", "At its size, the gap in r²SCAN+rVV10 is typically 20 to 40% too narrow, by our tests, and can be under half the real one."]}, "run_times": {"this_property": ["r²SCAN+rVV10 single point with electric field gradients (20 atoms, 72 k-points): 31 s on 16 vCPUs (Intel Xeon).", "r²SCAN+rVV10 single point (20 atoms, 72 k-points): 33 s on 16 vCPUs (Intel Xeon).", "Together these used 17 vCPU-minutes."]}}